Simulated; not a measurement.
{"formula": "UNiGa", "space_group": "P-62m", "property": "plasma frequency and Fermi velocity", "method": {"name": "r²SCAN", "program": "The DFT code and BoltzTraP2 26.3.1", "known_error": "In our tests on 28 metals, its plasma frequencies missed the measured ones by 13% in the median and were mostly too high, most of all in the magnets Fe and FeSn, at 1.7 and 2.6 times the measured."}, "notes": ["BoltzTraP2 interpolated the bands from 283 irreducible k-points. The sums over the Fermi surface are at 300 K, without spin–orbit coupling. The plasma frequency is Drude's, unscreened. All electrons are taken to have one mean free path λ, which isn't calculated. Correlations that make electrons heavier are left out.", "In reality an actinide's 5f bands are much changed by spin–orbit coupling and by correlation, which are left out, so these figures are only a rough guide wherever those bands reach the Fermi level.", "These are the figures of the magnetic order that is given, and can change much with that order.", "The remaining notes are on the crystal's structure and ground state.", "A partly filled 5f shell has several states in r²SCAN, and a calculation can end in one that is up to 0.1 eV per atom above the lowest, with another gap and another ranking of the magnetic orders. In our tests, r²SCAN's volumes for metals with moments on uranium ran from 4% too small to 7% too large.", "DFT can miss strong correlation in the 5f bands of uranium, so the real states at the Fermi level may be quite different.", "r²SCAN can give a metal moments that are too large, or that the real one lacks, and can choose the wrong order."], "caution": "The crystal's structure or ground state is in some doubt; see the notes after the results.", "values": {"plasma_frequency_eV": 1.63, "rms_fermi_velocity_1e5_m_per_s": 1.94, "resistivity_times_mean_free_path_1e-16_ohm_m2": 38.6, "lowest_plasma_frequency_eV": 1.39, "highest_plasma_frequency_eV": 2.01, "resistivity_times_mean_free_path_along_best_axis_1e-16_ohm_m2": 22.6, "resistivity_times_mean_free_path_along_worst_axis_1e-16_ohm_m2": 59.7}, "structure": {"cell": {"a": 6.742, "c": 3.962}, "sites": [["U", "3f", 0.4287, 0, 0], ["Ni", "1a", 0, 0, 0], ["Ni", "2d", "1/3", "2/3", 0.5], ["Ga", "3g", 0.7656, 0, 0.5]], "relaxed_in": "r²SCAN", "starting_structure": "a measured one from the Crystallography Open Database"}, "ground_state": {"method": "r²SCAN", "program": "dft", "energy_above_hull_meV_per_atom": 0, "magnetic_order": "antiferromagnetic"}, "notes_on_the_results": {"notes": ["The plasma frequency is 1.39 eV in the ab plane and 2.01 along c, with a root mean square of 1.63. On their own k-mesh, these sums have 0.47 states per eV and atom at the Fermi level.", "The resistivity times λ is 59.7 × 10⁻¹⁶ Ω m² in the ab plane and 22.6 along c, with a harmonic mean of 38.6.", "The remaining notes are on the crystal's structure and ground state.", "The ground state's moments on uranium are the spins alone, without the orbital moments that spin–orbit coupling brings. The real moments on uranium, and their order, may be quite different, and in many such metals they vanish.", "In its magnetic order, a distortion strains the crystal by up to 0.4% and shifts atoms by up to 0.03 Å, which is averaged out in the structure that is given.", "Spin–orbit coupling takes the ground state's density of states at the Fermi level from 0.51 to 0.76 per eV per atom. So large a change may come from a sharp peak, and is then unreliable."]}, "run_times": {"this_property": ["r²SCAN single point with band energies, 5 runs (18 atoms, 512 k-points, spin-polarised): from 8.0 min (bands at 48 k-points) to 14 min (bands at 283 k-points) on 16 vCPUs (AMD EPYC), summing to 54 min.", "BoltzTraP2, band interpolation and Boltzmann transport, 3 runs (18 atoms): from 6 s (24 bands, 48 irreducible k-points) to 8 s (24 bands, 283 irreducible k-points) on 4 vCPUs (AMD EPYC), summing to 21 s.", "Together these used 14 vCPU-hours."]}}